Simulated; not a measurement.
{"formula": "NiSiAsP2", "space_group": "Cm", "property": "orbital make-up of the electronic states", "method": {"name": "r²SCAN, with Löwdin's projections of the states", "program": "our DFT code", "known_error": "In our tests on 61 crystals, our DFT code and VASP agreed within 0.05 eV on a centre and 1 point on a share nine times in ten, but another choice of orbitals often changes a share by 10 to 60% of itself, and typically moves a centre by 0.1 eV, or by 0.3 for an early metal's d and 0.7 for a metal's p."}, "notes": ["Our DFT code projects the states on free atoms' orbitals, made orthogonal by Löwdin's method, and our own script averages over energy, so counts and shares are approximate.", "A shell's centre is the mean energy of the middle 80% of its filled states, over all its element's atoms, and its marks are the means around their 10% and 90% points. Its count includes its share of the bonds, so a formally empty shell has one too.", "Energies are from the Fermi level, and states are counted down to −12 eV, or −17 for Si 3p, As 4s, As 4p and P 3p. A shell may have gaps between its marks, so its centre is a mean and needn't be a level. Weight in a distant band can pull a mark far out, and the centre too.", "Densities of states are of both spins, and are converged to about 5%, except beside narrow peaks and in dips. Those at the Fermi level are averaged over about 0.1 eV, so beside a steep edge they take in its tail.", "The rest of the states lies in shells that aren't named, such as most elements' outer s, or in no orbital, as between the atoms. Most metals' empty p shells aren't projected on, so their neighbours' counts and shares take in part of that weight."], "structure": {"cell": {"a": 10.046, "b": 3.607, "c": 4.818, "beta": 110.78}, "sites": [["Ni", "2a", 0, 0, 0], ["Si", "2a", 0.2309, 0, 0.3187], ["As", "2a", 0.5714, 0, 0.7507], ["P", "2a", 0.4411, 0, 0.2344], ["P", "2a", 0.7823, 0, 0.6412]], "relaxed_in": "r²SCAN", "starting_structure": "a calculated one from the Alexandria database"}, "values": {"filled_shells": {"Ni 3d": {"electrons_per_atom": 8.8, "centre_eV": -3.18, "lower_mark_eV": -4.8, "upper_mark_eV": -1.8}, "Si 3p": {"electrons_per_atom": 2.6, "centre_eV": null, "lower_mark_eV": null, "upper_mark_eV": -2.1}, "As 4s": {"electrons_per_atom": 1.7, "centre_eV": -11.55, "lower_mark_eV": -14.6, "upper_mark_eV": -4.4}, "As 4p": {"electrons_per_atom": 3.3, "centre_eV": -4.62, "lower_mark_eV": -9.8, "upper_mark_eV": -1.7}, "P 3p": {"electrons_per_atom": 3.5, "centre_eV": -4.67, "lower_mark_eV": -9.2, "upper_mark_eV": -1.9}}, "states_at_the_fermi_level_per_eV_per_atom": 0.28, "mean_states_per_eV_per_atom_in_ranges_from_the_fermi_level": {"−1.5 to 0 eV": 0.2, "−0.3 to 0 eV": 0.26, "0 to 0.3 eV": 0.33, "0 to 1.5 eV": 0.39}, "shares_at_the_fermi_level_percent": {"Ni 3d": 35, "P 3p": 25, "As 4p": 12, "As 4s": 6, "Si 3p": 6, "the rest": 15}, "states_at_the_fermi_level_per_eV_per_atom_of_its_element": {"Ni 3d": 0.5, "Si 3p": 0.086, "As 4s": 0.091, "As 4p": 0.17, "P 3p": 0.18}}, "ground_state": {"method": "r²SCAN", "program": "our DFT code", "energy_above_hull_meV_per_atom": 74, "magnetic_order": "none"}, "notes_on_the_results": {"notes": ["Part of Si 3p lies far down, among the s bands, which pull its lower mark down to −12.3 eV, and can pull its centre too, which comes out at −5.28 eV, so neither is given as a value.", "Within 1.5 eV of the Fermi level the density of states, per eV and atom and averaged over about 0.1 eV, is highest (0.53) at +1.30 eV. Within 1.5 eV of the Fermi level it is lowest (0.15) at −1.15 eV."]}, "run_times": {"this_property": ["Our DFT code, r²SCAN single point with density of states (5 atoms, 968 k-points, 6,000-point k-mesh for the density of states): 40 s on 16 vCPUs (AMD EPYC)."]}}